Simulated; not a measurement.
{"formula": "AcAl2CrO6", "space_group": "C2/c", "property": "magnetic ground state among collinear orders", "method": {"name": "r²SCAN+U (U = 1 eV on Cr)", "program": "dft", "known_error": "On oxides and halides with a U in our tests, it told rightly whether a magnet has a net moment or is an antiferromagnet in 158 of 184, missed measured ordered moments by 0.3 μB on average, and gave an order to 10 of 11 that really have none."}, "notes": ["The moments are spins alone, and a site's is that within a sphere whose radius is about 0.4 of its atom's shortest bond.", "The values with spin–orbit coupling rest on a further run, with no atom moved and the spins started along c. All the others leave it out.", "In our tests on oxides, the gap in r²SCAN with a U missed measured ones by 0.5 eV on average, and was about as often too wide as too narrow."], "caution": "Some of these results are doubtful; see the notes after them.", "values": {"magnetic_order": "ferromagnetic", "kind_of_order_is_decided_in_this_method": false, "net_moment_μB_per_formula_unit": 3.0, "magnetisation_T": 0.29, "site_moments_μB": {"Cr": 2.47}, "with_spin_orbit": {"sizes_of_spin_moments_μB": {"Cr": 2.47}, "net_spin_moment_μB_per_formula_unit": 3.0}, "without_it_on_the_same_k_points": {"sizes_of_spin_moments_μB": {"Cr": 2.47}, "net_spin_moment_μB_per_formula_unit": 3.0}, "list_of_orders": [{"order": "parallel spins", "energy_meV_per_magnetic_atom": 0}, {"order": "spins opposed in none of the Cr–Cr pairs at 3.17 Å and half at 5.86 Å", "energy_meV_per_magnetic_atom": 0.2}, {"order": "spins opposed in none of the Cr–Cr pairs at 3.17 Å and all at 5.86 Å", "energy_meV_per_magnetic_atom": 0.3}, {"order": "spins opposed in 1/4 of the Cr–Cr pairs at 3.17 Å and half at 5.86 Å", "energy_meV_per_magnetic_atom": 1.3}, {"order": "spins opposed in all of the Cr–Cr pairs at 3.17 Å and all at 5.86 Å", "energy_meV_per_magnetic_atom": 4.1}]}, "structure": {"cell": {"a": 10.038, "b": 9.206, "c": 5.484, "beta": 105.75}, "sites": [["Al", "8f", 0.215, 0.0963, 0.3079], ["Cr", "4e", 0, 0.4141, 0.25], ["Ac", "4e", 0, 0.8128, 0.25], ["O", "8f", 0.1033, 0.42, 0.6215], ["O", "8f", 0.1358, 0.2637, 0.2043], ["O", "8f", 0.1477, 0.0156, 0.538]], "relaxed_in": "r²SCAN+U (U = 1 eV on Cr)", "starting_structure": "a calculated one from the Alexandria database"}, "ground_state": {"method": "r²SCAN+U", "program": "dft", "energy_above_hull_meV_per_atom": 44}, "notes_on_the_results": {"notes": ["By their coarse meshes of k-points, the list's energies can be several meV off.", "The magnetic order is undecided, since the lowest states are too close to rank with confidence. One of them has opposed spins and no net moment, and the values are for another.", "This is the lowest state found from 12 collinear starts. The list's distances and energies, per Cr, are from rougher runs with fewer k-points, on the structure relaxed from parallel spins. With the full k-points, and relaxed only where that promised a gain, the best other state lies 0.2 meV per Cr higher. The gap depends on the order: in r²SCAN+U and on the same k-points, another state, with opposed spins and no net moment, has a gap that is 0.08 eV wider. In the rougher runs, an opposed order at +2.2 meV per Cr has a gap in r²SCAN+U that is 0.25 eV wider than parallel spins'. The list leaves out further states, from +2.1 up."]}}